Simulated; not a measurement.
{"formula": "Ca2CoTeO6", "space_group": "P2_1/c", "property": "magnetic ordering temperature, exchange couplings and magnons", "method": {"name": "r²SCAN+U (U = 2.3 eV on Co) fit to collinear orders' energies, with a classical Monte Carlo", "program": "The DFT code and UppASD 6.0.2", "known_error": "On oxides and fluorides with a U it was mostly too low, and came within a quarter of the measured ordering temperature for 7 of 9 in our first test but only 1 of 11 in a second, where it gave 0.1 to 2 times the measured one, and it was far too high for a ferromagnetic iodide."}, "notes": ["The couplings are from the energies of collinear orders, with the relaxed crystal held. 17 runs were made, in cells of up to 40 atoms. The k-meshes have 18 to 36 points.", "The magnons are from linear spin-wave theory without anisotropy.", "The Curie–Weiss temperature is much rougher than an ordering temperature, and can have the wrong sign where couplings compete.", "A coupling's neighbours are the number of such pairs that an atom of its first site has, on average.", "With the same couplings, quantum spins S would have mean-field and Curie–Weiss temperatures (S + 1)/S times as large as these classical ones.", "With a U the couplings and magnons may still be too strong. Classical spins order too low, which can hide that in the temperature.", "The values leave out spin–orbit coupling.", "The remaining notes are on the crystal's structure and ground state.", "In our tests on oxides, the gap in r²SCAN with a U missed measured ones by 0.5 eV on average, and was about as often too wide as too narrow.", "r²SCAN+U can choose the wrong magnetic order, or give one to a crystal that really has none."], "structure": {"cell": {"a": 5.44, "b": 5.606, "c": 9.429, "beta": 124.88}, "sites": [["Ca", "4e", 0.2357, 0.0523, 0.7494], ["Co", "2a", 0, 0, 0], ["Te", "2d", 0.5, 0, 0.5], ["O", "4e", 0.1664, 0.1911, 0.4538], ["O", "4e", 0.2606, 0.7163, 0.4477], ["O", "4e", 0.3559, 0.0327, 0.2605]], "relaxed_in": "r²SCAN+U (U = 2.3 eV on Co)", "starting_structure": "a calculated one from the Materials Project"}, "values": {"neel_temperature_K": null, "mean_field_temperature_K": 12, "curie_weiss_temperature_K": -21, "model_keeps_the_order": true, "magnon_bandwidth_meV": 3.1, "fastest_magnon_speed_km_per_s": 0.55, "slowest_magnon_speed_km_per_s": 0.2, "mean_spins_with_what_they_induce_μB": {"Co": 3.0}, "chief_couplings": [{"pair": "Co–Co", "distance_Å": 5.44, "neighbours": 2, "spins": "opposed", "J_meV": -0.29}, {"pair": "Co–Co", "distance_Å": 5.49, "neighbours": 4, "spins": "half opposed", "J_meV": -0.23}, {"pair": "Co–Co", "distance_Å": 5.51, "neighbours": 4, "spins": "half opposed", "J_meV": -0.64}, {"pair": "Co–Co", "distance_Å": 5.61, "neighbours": 2, "spins": "opposed", "J_meV": -0.98}, {"pair": "Co–Co", "distance_Å": 7.74, "neighbours": 2, "spins": "parallel", "J_meV": 0.07}, {"pair": "Co–Co", "distance_Å": 7.81, "neighbours": 2, "spins": "parallel", "J_meV": 0.16}]}, "measured": ["The measured magnetic order is antiferromagnetic, with canted moments, at 2.2 K, by neutron diffraction, on a powder (Augsburger et al., Journal of Materials Chemistry, 2005).", "The measured Néel temperature is 10 K, on a powder (Augsburger et al., Journal of Materials Chemistry, 2005).", "A real order can be non-collinear, or repeat over a longer distance than any of the few arrangements that are calculated."], "ground_state": {"method": "r²SCAN+U", "program": "dft", "energy_above_hull_meV_per_atom": 0, "magnetic_order": "antiferromagnetic"}, "notes_on_the_results": {"notes": ["They are fitted to E = −Σ J e·e over pairs of unit vectors, so a positive J favours parallel spins. There are 6 couplings, out to 7.8 Å, which take in those of longer bonds. The fit misses the energies by 0.01 meV per spin, where those energies span 4.3 meV per spin.", "All of one atom's couplings add up to: Co +3.01 meV. In such a sum each counts as positive where it favours this order. In the model, parallel spins lie 4.3 meV per spin above this order, with the structure held.", "In the model this order is stable against every small turn, so no spiral, canting or other order lies lower.", "In a classical Monte Carlo (UppASD) it orders at 5.8 K, against 12 K in mean field. In one direction the order has next to no stiffness, so the Monte Carlo's figure depends much on the shape of the sample that was simulated, and isn't given as a value."]}, "run_times": {"this_property": ["r²SCAN+U single point, 16 runs (spin-polarised): from 11 s (20 atoms, 36 k-points) to 58 s (40 atoms, 24 k-points) on 16 vCPUs, summing to 8.4 min.", "r²SCAN+U single point (20 atoms, 36 k-points, spin-polarised): 39 s on 4 vCPUs (AMD EPYC).", "UppASD, classical Heisenberg Monte Carlo temperature scan with the model's ground state and spin waves (4 spins and 32 couplings per cell, supercells of some thousands of spins): 26 s on 16 vCPUs (AMD EPYC).", "Together these used 2.4 vCPU-hours."]}}